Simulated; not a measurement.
{"formula": "AlSiS", "space_group": "R-3m", "property": "Seebeck coefficient against doping and temperature", "of": {"carriers": "holes"}, "method": {"name": "Boltzmann equation at a constant relaxation time, on HSE06's bands with spin–orbit coupling, as our own script fitted them to its levels and r²SCAN's", "program": "The DFT code and BoltzTraP2 26.3.1", "known_error": "In our only tests with gaps over 1 eV in r²SCAN, on three oxides and TiCoSb, whose gaps reach 2.2 eV, it fell short of all 14 measured coefficients, typically by a third. Our checks add no k-points between the lines that a note describes, so a value can occasionally be off by several times what they show, above all where many bands cross near an edge, as in a supercell."}, "notes": ["Each mass is that of one parabolic band with as many holes and the same conductivity or Seebeck coefficient.", "While one sign of carrier conducts, the coefficient depends on how the relaxation time changes with energy, and not on its length. The second set of values has scattering in proportion to the density of states, which in doped crystals missed measurements by more, nearly always falling short, and sometimes had the wrong sign.", "The highest power factor is sought among the dopings of 10¹⁷ to 10²¹ per cm³ that give the coefficient the carriers' own sign, and leave the Fermi level within 0.5 eV of the gap.", "Doping only moves the Fermi level in the static crystal's bands, which is crude at 10²¹ per cm³. Phonon drag and polarons are left out, and whether the crystal can be so doped or so heated isn't calculated."], "caution": "Some of these results are doubtful; see the notes after them.", "values": {"net_doping_per_cm3": [1e+18, 1e+19, 1e+20, 1e+21], "seebeck_coefficient_microvolt_per_K": {"300 K": [508, 314, 133, 14], "600 K": [584, 386, 190, 32], "900 K": [620, 422, 225, 53]}, "seebeck_coefficient_with_scattering_by_density_of_states_microvolt_per_K": {"300 K": [469, 277, 122, 6], "600 K": [565, 368, 179, 8], "900 K": [604, 407, 211, 16]}, "seebeck_coefficient_by_axis_microvolt_per_K": {"a": {"300 K": [508, 314, 133, 14], "600 K": [584, 386, 190, 30], "900 K": [620, 422, 224, 48]}, "c": {"300 K": [null, null, null, null], "600 K": [null, null, null, null], "900 K": [null, null, null, 314]}}, "conductivity_over_relaxation_time_1e18_per_ohm_m_s": {"300 K": [0.058, 0.57, 5.7, 51], "600 K": [0.057, 0.57, 5.7, 50], "900 K": [0.056, 0.56, 5.6, 48]}, "conductivity_over_relaxation_time_by_axis_1e18_per_ohm_m_s": {"a": {"300 K": [0.086, 0.86, 8.5, 77], "600 K": [0.086, 0.86, 8.6, 74], "900 K": [0.085, 0.85, 8.4, 71]}, "c": {"300 K": [null, null, null, null], "600 K": [null, null, null, null], "900 K": [null, null, null, 2.8]}}, "undoped_seebeck_coefficient_microvolt_per_K": {"900 K": 79}, "undoped_seebeck_coefficient_with_scattering_by_density_of_states_microvolt_per_K": {"900 K": 395}, "undoped_seebeck_coefficient_by_axis_microvolt_per_K": {"a": {"900 K": 236}, "c": {"900 K": -1026}}, "undoped_conductivity_over_relaxation_time_1e18_per_ohm_m_s": {"900 K": 0.0015}, "undoped_conductivity_over_relaxation_time_by_axis_1e18_per_ohm_m_s": {"a": {"900 K": 0.002}, "c": {"900 K": 0.00057}}, "undoped_carriers_of_each_sign_per_cm3": {"900 K": 1.5e+16}, "fermi_level_below_the_valence_band_top_eV": {"300 K": [-0.09, -0.03, 0.06, 0.41], "600 K": [-0.23, -0.11, 0.03, 0.4], "900 K": [-0.39, -0.21, -0.01, 0.39]}, "conductivity_mass_in_electron_masses": {"300 K": [0.49, 0.49, 0.5, 0.55], "600 K": [0.49, 0.49, 0.49, 0.57], "900 K": [0.5, 0.5, 0.5, 0.59]}, "seebeck_mass_in_electron_masses": {"300 K": [1.1, 1.1, 1.1, 0.48], "600 K": [1.0, 1.0, 0.95, 0.53], "900 K": [0.89, 0.89, 0.85, 0.59]}, "highest_power_factor_over_relaxation_time_1e10_W_per_m_K2_s": {"300 K": 10, "600 K": 21, "900 K": 31}, "doping_at_that_power_factor_per_cm3": {"300 K": 8e+19, "600 K": 1e+20, "900 K": 2e+20}, "seebeck_coefficient_at_that_power_factor_microvolt_per_K": {"300 K": 148, "600 K": 165, "900 K": 170}, "gap_of_these_bands_eV": 1.47}, "structure": {"cell": {"a": 3.698, "c": 32.563}, "sites": [["Al", "6c", 0, 0, 0.2544], ["Si", "6c", 0, 0, 0.1799], ["S", "6c", 0, 0, 0.3828]], "relaxed_in": "r²SCAN+rVV10", "starting_structure": "a calculated one from the Alexandria database"}, "ground_state": {"method": "r²SCAN+rVV10", "program": "dft", "energy_above_hull_meV_per_atom": 24, "magnetic_order": "none"}, "notes_on_the_results": {"notes": ["The bands are r²SCAN's, corrected by a fit to HSE06's own levels at 58 k-points. Near the edges the fit misses a point that is left out of it by about 1 meV, on average.", "The bands have a gap of 1.47 eV, against a gap of 1.12 eV in r²SCAN with spin–orbit coupling.", "Within 0.3 eV of their top, the valence bands have maxima at the zone-boundary point k = (0, 0, 1.5) (one valley) and at the zone-boundary point k = (0, 0, 1.5) (one valley, 0.04 eV lower). Here k is in the reciprocal axes of the conventional cell. Valleys with a barrier of under 15 meV between them count as one. Where two bands cross, the interpolation can make the crossing look like a valley.", "The sums count the calculated bands' states within 1.2 eV of the band edges, with BoltzTraP2's limit on the Fermi function's argument (fd._FD_XMAX) set to 60. For the second set, our script finds the mean squared velocity at each energy in bins of 0.005 meV, on up to eight randomly shifted k-meshes.", "BoltzTraP2 interpolated the bands from 550 k-points that symmetry leaves distinct, and misses further points near the edges by about 1 meV. The crystal's lattice planes lie up to 10.9 Å apart, so each k-point near a band edge was put on a line of 12 across the zone, at right angles to those planes. As a check, the sums were repeated with lines of half as many, and with a Fourier series that is smoother from one line to the next, each time with other random shifts. That changes the given tables of Seebeck coefficients and conductivities by 5% or less, with a coefficient's size taken as at least 86 μV/K and at most 500. Any that it changes by over 5%, or doesn't give, is null, as is an axis's coefficient wherever its conductivity is. So is any mass or power factor that rests on one, or itself changes by over 10%, or whose best doping isn't settled. The values along an axis are null wherever it conducts under 2% as well as the best, since the fit's errors of a few meV can exceed the bands' own dispersion along it.", "The undoped values hang on the gap, and the coefficient above all on the assumption that electrons and holes have the same relaxation time. At 900 K they hold only for a perfect crystal, since a real one's defects can outnumber so few carriers. At 300 and 600 K so few carriers cross the gap that they aren't given.", "The values without an axis are for grains of all orientations side by side. It can conduct under 5% as well along c as it does at best, so the coefficient there is of little use, and a few carriers of the other sign can set it.", "The remaining notes are on the crystal's structure and ground state.", "At its size, the gap in r²SCAN+rVV10 is typically 20 to 40% too narrow, by our tests, and can be under half the real one."]}, "run_times": {"this_property": ["r²SCAN single point, 2 runs (6 atoms): 4 s (100 k-points) and 4 s (432 k-points) on 4 vCPUs (AMD EPYC).", "r²SCAN single point with band energies, 2 runs (6 atoms, 100 k-points): 5 s (bands at 18 k-points) and 6 s (bands at 59 k-points) on 4 vCPUs (AMD EPYC).", "r²SCAN+SOC single point with band energies, 3 runs (6 atoms, 100 k-points): from 7 s (bands at 49 k-points) to 10 s (bands at 138 k-points) on 16 vCPUs (AMD EPYC), summing to 25 s.", "r²SCAN+SOC single point with band energies, 2 runs (6 atoms, 100 k-points): 7 s (bands at 10 k-points) and 8 s (bands at 6 k-points) on 4 vCPUs (AMD EPYC).", "Gaussian-process model of a hybrid's correction to the bands, 3 runs: 1 to 2 s each on 4 vCPUs (AMD EPYC), summing to 4 s.", "HSE06+SOC single point with band energies, 2 runs (6 atoms, 64 k-points, light settings): 33 s (bands at 20 k-points) and 36 s (bands at 28 k-points) on 16 vCPUs (AMD EPYC).", "r²SCAN+SOC single point with band energies, 2 runs (6 atoms, 100 k-points): 18 s (bands at 147 k-points) and 19 s (bands at 146 k-points) on 16 vCPUs (Intel Xeon).", "BoltzTraP2, band interpolation and Boltzmann transport, 3 runs (6 atoms, 7 bands): from 8 s (430 irreducible k-points) to 10 s (550 irreducible k-points) on 4 vCPUs (AMD EPYC), summing to 27 s.", "BoltzTraP2, band interpolation and search for valleys (6 atoms, 7 bands, 263 irreducible k-points): 6 s on 4 vCPUs (AMD EPYC).", "Together these used 40 vCPU-minutes."]}}